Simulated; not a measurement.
{"formula": "CsAsSe2", "space_group": "Pbca", "property": "point defect", "of": {"defect": "As on Se's site", "site": ["Se", "8c", 0.0155, 0.6323, 0.7153]}, "method": {"name": "r²SCAN+rVV10 supercell at one k-point, searched from several starting structures in PBEsol, corrected for its size, and set against HSE06's band edges", "program": "VASP 6.6.1, with our DFT code for the band edges and the permittivity, and pydefect 0.10.1 for the correction", "known_error": "This sort of defect wasn't checked systematically, but donors' levels deeper than 0.1 eV were 0.4 eV from measured ones on average, and anion vacancies' 0.6 eV, and localised holes were up to 0.8 eV too deep; formation energies were 0.5 eV off for Schottky and Frenkel pairs, nearly all in halides, and a like calculation of neutral oxygen vacancies was 0.8 eV off."}, "notes": ["Charges from +1 to −1 were calculated, in a supercell of 64 atoms whose images lie 11.8 Å apart. There, at one mean-value k-point, away from Γ, VASP relaxed eleven defect structures with PBEsol, and then, with r²SCAN+rVV10, the best at each charge that the defect held. A relaxation stops, often at its first step in the second functional, once it is predicted to gain under 4 meV more in the first or 8 meV in the second, and that gain is counted. One that runs out of steps may have up to 50 meV left. The size correction (after Kumagai and Oba) uses a static permittivity of 6.9 to 9.1 by axis. Of two sites it is on the one that is lowest at a charge of −1, by 0.83 eV in PBEsol. Its other charges were started only there, and on another site its levels may differ.", "Only the nearest neighbours are listed, so longer bonds may be left out.", "The remaining notes are on the crystal's structure and ground state.", "A real form can lie above another if it is made at high pressure or temperature. DFT can also misrank two forms, as r²SCAN puts rutile above anatase, and hcp Co above bcc.", "The gap in r²SCAN+rVV10 is typically 20 to 30% too narrow, by our tests."], "caution": "Some of these results are doubtful; see the notes after them.", "structure": {"cell": {"a": 6.806, "b": 9.651, "c": 16.533}, "sites": [["Cs", "8c", 0.1352, 0.1953, 0.0767], ["As", "8c", 0.2379, 0.0294, 0.2847], ["Se", "8c", 0.0155, 0.6323, 0.7153], ["Se", "8c", 0.1353, 0.029, 0.4184]], "relaxed_in": "r²SCAN+rVV10", "starting_structure": "a measured one from the Crystallography Open Database"}, "values": {"host_band_gap_eV": 2.0, "stable_charges": [1, 0, -1], "transition_levels": [{"charges": "+1/0", "above_valence_band_eV": null, "below_conduction_band_eV": null}, {"charges": "0/-1", "above_valence_band_eV": 1.01, "below_conduction_band_eV": 0.99, "kind": "hole localised at the defect"}], "formation_energy_with_fermi_level_at_valence_band_top_eV": {"+1": 0.68, "0": 0.78, "-1": 1.79}, "formation_energy_with_fermi_level_in_mid_gap_eV": 0.78, "growth_for_these_energies": {"favours_the_defect": "most", "chemical_potentials_from_elements_at_0_K_eV": {"As": -0.06, "Se": -0.3}, "in_equilibrium_with": ["solid CsAs₂Se₃ from the Materials Project", "solid Cs₅As₅Se₉ from the Materials Project"]}, "opposite_growth": {"chemical_potentials_from_elements_at_0_K_eV": {"As": -0.33, "Se": -0.07}, "in_equilibrium_with": ["solid Cs₃AsSe₄ from the Materials Project", "solid CsAsSe₃ from Alexandria"], "adds_to_formation_energy_eV": 0.5}, "unpaired_electrons": {"+1": 0, "0": 1, "-1": 0}, "capture_of_a_carrier": {"charge_before": 0, "captures": "electron", "zero_phonon_line_eV": 0.99, "relaxation_energy_eV": 0.33, "mean_phonon_energy_meV": 16, "huang_rhys_factor": 21.5, "classical_barrier_to_nonradiative_capture_eV": 0.32, "emission_peak_if_radiative_eV": 0.65, "emission_width_at_300_K_eV": 0.31}}, "ground_state": {"method": "r²SCAN+rVV10", "program": "our DFT code", "energy_above_hull_meV_per_atom": 7, "magnetic_order": "none"}, "notes_on_the_results": {"notes": ["Aligned by the mean electrostatic potential, HSE06's valence-band top lies 0.20 eV below r²SCAN+rVV10's, and its conduction-band bottom 0.25 eV above r²SCAN+rVV10's, whose gap is 1.54 eV with the supercell's settings. Unless it is said below, a deep level stays put while those edges move, so its depth changes by that edge's shift.", "The level (+1/0) isn't settled, since if the localised hole comes out too deep, it comes out too near the valence band. The crossing (+1/−1) doesn't depend on that, and lies 0.55 eV above the valence-band top. At the level (0/−1) the hole is localised on a single As (one with 2 As neighbours). Its energy is taken from the orbital that it empties, in the distorted cell with that orbital filled, since r²SCAN would spread it out, and moves with the valence-band top from r²SCAN to HSE06.", "At a charge of −1, it has 2 As at 2.44 Å, where Se had 2 As at 2.45 Å. At a charge of +1, it has 2 As at 2.46 to 2.52 Å and 1 Se at 2.46 Å, where Se had 2 As at 2.45 Å, and lies 0.7 Å off the site, and one Se atom has moved 1.4 Å towards the defect's site. At a charge of 0 the defect has the localised hole. 49% of its orbital is on one As, with 24% in all on two Se nearby. The As's 2 bonds to As, of 2.44 Å, lengthen by 0.01 Å.", "At a charge of 0 the defect can capture an electron from the conduction-band bottom, which frees 0.99 eV. The atoms then move, by 6.1 amu^½ Å in mass-weighted distance, and give 0.33 eV to phonons, so the emission peaks at 0.65 eV. Of that relaxation, 0.09 eV is the correction for the cell's size, mostly for the ions' polarisation beyond it. The motion and its forces are only those within the cell. By the forces that set off that motion, the phonons' mean energy is 16 meV, and so the Huang–Rhys factor is 21. That makes the band 0.17 eV wide at half its height in the cold, and 0.31 eV at 300 K. The two states' parabolas cross 0.32 eV up, which is the classical barrier to capture without light. Any error in HSE06's gap passes into these energies. Stiff modes rule the phonons' mean energy, so the Huang–Rhys factor is a lower bound. The electron is taken from its band's edge, though by this method it first traps itself in this crystal, by 0.20 eV, which would lower the zero-phonon line by as much. In our tests in GaN, this method's emission peaks were 0.15 to 0.9 eV too low.", "These numbers aren't settled, and are only for information. Counted from the valence-band top, the runs put the level (+1/0) at 0.09 eV.", "With the Fermi level less than 0.21 eV below the conduction-band bottom its energy is below zero, so it would form until it had pushed the Fermi level back.", "The remaining notes are on the crystal's structure and ground state.", "The crystal lies 7 meV per atom above another structure of this formula, a measured one (COD 2208447) in space group P2_1/c."]}, "run_times": {"this_property": ["Our DFT code, r²SCAN single point (32 atoms, 12 k-points): 24 s on 4 vCPUs (AMD EPYC).", "Our DFT code, r²SCAN single point (32 atoms, 40 k-points): 21 s on 16 vCPUs (AMD EPYC).", "Our DFT code, r²SCAN single point with band energies, 3 runs (32 atoms): from 23 s (12 k-points, bands at 18 k-points) to 31 s (12 k-points, bands at 39 k-points) on 16 vCPUs, summing to 80 s.", "Our DFT code, HSE06 single point with band energies (32 atoms, 6 k-points, bands at 2 k-points): 4.2 min on 32 vCPUs (Intel Xeon).", "Our DFT code, r²SCAN DFPT Γ-point phonons, permittivity and Born charges with their ground state (32 atoms, 18 k-points, further k-points of its own for the field's response): 8.1 min on 16 vCPUs (Intel Xeon).", "pydefect, finite-size charge corrections, 19 runs: 2 to 6 s each on 4 vCPUs (AMD EPYC), summing to 57 s.", "Its runs, timed or not, include those on the perfect crystal, and any on an element, but not those behind its hull of competing phases."]}}